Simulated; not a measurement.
{"formula": "HfTiMnFe", "space_group": "P4mm", "property": "relaxed structure and formation energy", "method": {"name": "r²SCAN", "program": "dft", "known_error": "On magnetic metals in our tests, it missed measured formation enthalpies by 0.08 eV per atom and volumes by 2% on average. Its competing phases and elements may have used any of our builds. Put on one zero, their energies agreed within 0.13 meV per atom in nine of ten, but about one magnetic run in fifty ended in another state."}, "notes": ["A learned potential took the relaxation's first steps, and DFT finished it. No distortion of lower symmetry was looked for, except any that an order of spins or orbitals brings, so the crystal may be unstable against one.", "The values with spin–orbit coupling rest on a further run, with no atom moved and the spins started along c. All the others leave it out.", "The hull is built from a list of measured and predicted phases of these elements, in the same method. Most of those were relaxed by a learned potential and then loosely by DFT, which in a few left the potential's cell as it was.", "In our tests the cohesive energies of 22 transition metals missed by 0.4 eV per atom on average, and a compound carries its elements' errors in proportion.", "The states at the Fermi level are averaged over about 0.1 eV.", "Our list of phases has no other structure of this formula, so none was compared.", "r²SCAN puts the magnetic metals Cr, Fe and Co too low in energy beside many of their compounds, so one that has been made can seem unstable, most of all where that element is among its competing phases. In our tests, the formation energies of CoSb, Co₂P, Zr₂Co, HfCo₂, FeGe, FeSi and Cr₃Si lay about 0.1 to 0.2 eV per atom above measured ones, but those of Pt's alloys with Cr or Fe (CrPt₃, FePt, FePt₃ and Fe₃Pt) lay about as far below.", "r²SCAN can give a metal moments that are too large, or that the real one lacks, and can choose the wrong order."], "structure": {"cell": {"a": 3.113, "c": 6.443}, "sites": [["Hf", "1a", 0, 0, 0], ["Ti", "1a", 0, 0, 0.4715], ["Mn", "1b", 0.5, 0.5, 0.7188], ["Fe", "1b", 0.5, 0.5, 0.2562]], "relaxed_in": "r²SCAN", "before_relaxation": {"source": "a calculated one from the Alexandria database", "space_group": "P4mm", "cell": {"a": 3.059, "c": 6.134}, "sites": [["Hf", "1a", 0, 0, 0], ["Ti", "1a", 0, 0, 0.4988], ["Mn", "1b", 0.5, 0.5, 0.7342], ["Fe", "1b", 0.5, 0.5, 0.2615]]}}, "values": {"formation_energy_eV_per_atom": -0.101, "energy_above_hull_meV_per_atom": 85, "cohesive_energy_eV_per_atom": 4.84, "band_gap_eV": 0.0, "states_at_fermi_level_per_eV_per_atom": 1.02, "unenhanced_sommerfeld_coefficient_mJ_per_K2_per_mol_of_atoms": 2.4, "density_g_per_cm3": 8.97, "volume_Å3_per_atom": 15.61, "magnetic_order": "ferrimagnetic", "kind_of_order_is_decided_in_this_method": true, "net_moment_μB_per_formula_unit": 2.72, "formation_energy_with_spin_orbit_eV_per_atom": -0.108, "band_gap_with_spin_orbit_eV": 0.0, "states_at_fermi_level_with_spin_orbit_per_eV_per_atom": 0.94, "dimensions_of_bonding": 3, "is_polar": true, "nearest_neighbours_Å": {"Ti–Fe": 2.6, "Ti–Mn": 2.72, "Hf–Fe": 2.75}, "neighbours": {"Hf": "4 Fe at 2.75 Å, 4 Mn at 2.85 Å, 2 Ti at 3.04 and 3.41 Å and 4 Hf at 3.11 Å", "Ti": "4 Fe at 2.60 Å, 4 Mn at 2.72 Å, 2 Hf at 3.04 and 3.41 Å and 4 Ti at 3.11 Å", "Mn": "4 Ti at 2.72 Å, 4 Hf at 2.85 Å, 1 Fe at 2.98 Å and 4 Mn at 3.11 Å", "Fe": "4 Ti at 2.60 Å, 4 Hf at 2.75 Å, 1 Mn at 2.98 Å and 4 Fe at 3.11 Å"}, "lowest_mixture_of_other_formulas": [{"formula": "TiFe", "space_group": "Pm-3m", "share_of_atoms": 0.5, "formation_energy_eV_per_atom": -0.228, "structure_is_from": "the Materials Project"}, {"formula": "HfMn2", "space_group": "P6_3/mmc", "share_of_atoms": 0.375, "formation_energy_eV_per_atom": -0.192, "structure_is_from": "the Materials Project"}, {"formula": "Hf", "share_of_atoms": 0.125}], "energy_above_that_mixture_meV_per_atom": 85}, "notes_on_the_results": {"notes": ["The formation energy is relative to hcp Hf, ω-Ti (lower in r²SCAN than its usual form), antiferromagnetic δ-Mn (lower in r²SCAN than its usual form) and ferromagnetic bcc Fe."]}, "run_times": {"relaxation_and_ground_state": ["The learned potential PET-OMat, first guess at the structure, which DFT may not use (4 atoms): 10 s on 4 vCPUs (AMD EPYC).", "r²SCAN single point, 12 runs (spin-polarised): from 32 s (4 atoms, 648 k-points, light settings) to 1.9 min (8 atoms, 400 k-points, light settings) on 4 vCPUs (AMD EPYC), summing to 13 min.", "r²SCAN relaxation, 2 runs (4 atoms, spin-polarised): 34 s (512 k-points, 7 steps) and 56 s (648 k-points, 9 steps) on 4 vCPUs (AMD EPYC).", "r²SCAN relaxation, 8 runs (spin-polarised): from 20 s (8 atoms, 288 k-points, 7 steps) to 49 s (4 atoms, 3,872 k-points, 6 steps) on 16 vCPUs (AMD EPYC), summing to 4.8 min.", "r²SCAN single point, 20 runs: from 9 s (4 atoms, 810 k-points, light settings) to 1.7 min (8 atoms, 400 k-points, spin-polarised, light settings) on 4 vCPUs (AMD EPYC), summing to 11 min.", "r²SCAN single point, 2 runs (spin-polarised): 32 s (16 atoms, 200 k-points, light settings) and 37 s (8 atoms, 1,936 k-points) on 16 vCPUs.", "r²SCAN single point with band energies (4 atoms, 3,150 k-points, bands at 306 k-points, spin-polarised): 34 s on 16 vCPUs (AMD EPYC).", "r²SCAN single point with density of states (4 atoms, 2,250 k-points, spin-polarised): 42 s on 4 vCPUs (AMD EPYC).", "r²SCAN+SOC single point with density of states (4 atoms, 2,250 k-points): 41 s on 16 vCPUs (AMD EPYC).", "Together these used 3.7 vCPU-hours."]}}